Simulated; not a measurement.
{"formula": "Sr2Pd6As3", "space_group": "P-62m", "property": "phonon-limited electrical resistivity", "method": {"name": "Harmonic phonons and their coupling to the electrons by linear response in r²SCAN, without spin–orbit coupling, and then the Boltzmann equation, whose result our own script scales to the converged plasma energy", "program": "dft", "known_error": "In our tests it gave 0.35 to 1.6 times the measured resistivities of 37 compounds, and typically 0.85 times."}, "notes": ["The mesh of phonons stands for a supercell 13 Å wide. The electrons' smearing of 0.4 eV, with which the phonons were calculated, can hide a weak charge-density wave. For the sums over the Fermi surface, the phonons and their coupling were interpolated onto a much denser mesh.", "The resistivity that is given without an axis is the inverse of the conductivity's mean over directions, the mean free path is a mean too, and the plasma energy a root mean square.", "In our tests on 20 superconductors, λ in r²SCAN was typically 1.5 times the value inferred from experiment."], "caution": "Some of these results are doubtful; see the notes after them.", "values": {"resistivity_300K_microohm_cm": 27, "resistivity_by_axis_300K_microohm_cm": {"a": 31, "c": 22}, "resistivity_rise_300K_percent_per_K": 0.35, "resistivity_77K_microohm_cm": 5.1, "resistivity_of_8nm_wire_along_best_of_three_axes_300K_microohm_cm": 42, "current_weighted_mean_free_path_300K_nm": 14, "drude_lifetime_300K_fs": 25, "electronic_thermal_conductivity_by_wiedemann_franz_300K_W_per_m_K": 27, "plasma_energy_eV": 2.7, "plasma_energy_by_axis_eV": {"a": 2.5, "c": 3.0}, "root_mean_square_fermi_speed_1e6_m_per_s": 0.49, "states_of_both_spins_at_fermi_level_per_eV_per_atom": 0.22, "electron_phonon_coupling_lambda": 0.15, "transport_electron_phonon_coupling": 0.16, "phonon_energy_below_which_half_of_the_transport_coupling_lies_meV": 12, "phonon_energy_below_which_half_of_the_resistivity_at_77K_lies_meV": 10}, "structure": {"cell": {"a": 7.489, "c": 4.403}, "sites": [["Sr", "2c", "1/3", "2/3", 0], ["Pd", "3f", 0.2083, 0, 0], ["Pd", "3g", 0.7064, 0, 0.5], ["As", "3g", 0.3653, 0, 0.5]], "relaxed_in": "r²SCAN", "starting_structure": "a calculated one from the Alexandria database"}, "ground_state": {"method": "r²SCAN", "program": "dft", "energy_above_hull_meV_per_atom": 11, "magnetic_order": "none"}, "notes_on_the_results": {"notes": ["In μΩ cm, the resistivity is 1207 times the transport coupling, λ_tr, over the square of the plasma energy in eV, times 0.97 for how fully 300 K excites the phonons, and times 1.02 for the rest: the current favours the states that scatter least, and the bands change within kT of the Fermi level. The rise with temperature and the value at 77 K are by Ziman's formula, which at 77 K lay 10 to 80% above the full Boltzmann equation in our tests.", "The wire is a square one along c, the best of three directions at right angles, whose walls scatter every electron diffusely. Wires in other directions may differ: in our two tests on cubic metals, they gave up to 7% more in NiAl, and about twice as much in ReO₃.", "The mean free path isn't scaled to the converged plasma energy, and its convergence with the mesh for the Fermi surface wasn't checked. With an eighth of the points on the mesh for the Fermi surface, the resistivity comes out within 1%, and the wire's differs by under 1%. The full mesh's density of states is within 3% of the converged one. The phonons' own mesh wasn't refined. At q = (0, 0, 0.5) and q = (0.5, 0, 0.5) in the reciprocal axes of the cell that is given, where a distortion would double the primitive cell, the phonons are merely interpolated, so an instability there could be missed."]}, "run_times": {"this_property": ["r²SCAN single point, 2 runs (11 atoms): 15 s (45 k-points) and 50 s (539 k-points) on 4 vCPUs (Intel Xeon).", "r²SCAN relaxation (11 atoms, 225 k-points, 2 steps): 11 s on 16 vCPUs (Intel Xeon).", "r²SCAN DFPT electron–phonon coupling with its ground state, Boltzmann resistivity and Eliashberg equations (11 atoms, 324 k-points, 12-point q-mesh, 2,592-point fine k- and q-mesh): 15 min on 60 vCPUs (Intel Xeon).", "Together these used 15 vCPU-hours."]}}